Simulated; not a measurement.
{"formula": "Gd6Co2Al", "space_group": "Immm", "property": "electric field gradients and quadrupole couplings", "method": {"name": "r²SCAN", "program": "dft", "known_error": "In our tests on 74 crystals, none a known magnet or with a U, 83 quadrupole couplings lay typically 10% from the measured ones, but small ones can be far off, and in four salts with nearly degenerate d orbitals Fe's Mössbauer splittings were mostly 1.6 to 3 times too large."}, "notes": ["The gradients are for atoms at rest. Vzz is the tensor's principal value of largest size. A coupling is the size of eQVzz/h, for the isotope's tabulated quadrupole moment Q (Stone, IAEA, INDC(NDS)-0833, 2021). A site's number counts its element's sites in the structure's order.", "Spin–orbit coupling is left out, which can move the gradients at and beside Gd. In our tests it moved some heavy elements' by next to nothing, and Bi's in Bi₂Se₃ by over half.", "The gradient at Gd1, Gd2 and Gd3 is less sure than the known error says: in our tests on three metals, Gd's was 0.4 to 1.6 times the measured one.", "The gradients are those of the magnetic state, whose order, uneven filling of the orbitals or slight distortion can give a site a gradient or an asymmetry that the structure's symmetry forbids. Where it makes a site's atoms differ, the largest is given. An NQR line leaves out the hyperfine field of that order, which would split it.", "The remaining notes are on the crystal's structure and ground state.", "r²SCAN puts the magnetic metals Cr, Fe and Co too low in energy beside many of their compounds, so one that has been made can seem unstable, most of all where that element is among its competing phases.", "r²SCAN can give a metal moments that are too large, or that the real one lacks, and can choose the wrong order."], "caution": "Some of these results are doubtful; see the notes after them.", "values": {"sites": {"Gd1": {"Vzz_1e21_V_per_m2": 10.9, "asymmetry": 0.62, "isotope": "155Gd", "quadrupole_coupling_size_MHz": 335, "highest_NQR_line_MHz": 178}, "Gd2": {"Vzz_1e21_V_per_m2": -4.61, "asymmetry": 0.48, "isotope": "155Gd", "quadrupole_coupling_size_MHz": 142, "highest_NQR_line_MHz": 73.5}, "Gd3": {"Vzz_1e21_V_per_m2": -8.61, "asymmetry": 0.07, "isotope": "155Gd", "quadrupole_coupling_size_MHz": 264, "highest_NQR_line_MHz": 132}, "Co1": {"Vzz_1e21_V_per_m2": 1.16, "asymmetry": 0.05, "isotope": "59Co", "quadrupole_coupling_size_MHz": 11.8, "highest_NQR_line_MHz": 2.53}, "Co2": {"Vzz_1e21_V_per_m2": -2.28, "asymmetry": 0.3, "isotope": "59Co", "quadrupole_coupling_size_MHz": 23.2, "highest_NQR_line_MHz": 4.92}, "Al1": {"Vzz_1e21_V_per_m2": -0.56, "asymmetry": 0.26, "Vzz_axis": "along c", "isotope": "27Al", "quadrupole_coupling_size_MHz": 1.98, "highest_NQR_line_MHz": 0.586}, "Al2": {"Vzz_1e21_V_per_m2": -0.21, "asymmetry": 0.37, "Vzz_axis": "along a", "isotope": "27Al", "quadrupole_coupling_size_MHz": 0.744, "highest_NQR_line_MHz": 0.217}}}, "structure": {"cell": {"a": 9.258, "b": 9.64, "c": 10.384}, "sites": [["Gd", "8l", 0, 0.306, 0.235], ["Gd", "8m", 0.1853, 0, 0.1704], ["Gd", "8n", 0.2871, 0.3167, 0], ["Co", "4g", 0, 0.1662, 0], ["Co", "4i", 0, 0, 0.3942], ["Al", "2b", 0, 0.5, 0.5], ["Al", "2d", 0.5, 0, 0.5]], "relaxed_in": "r²SCAN", "starting_structure": "a calculated one from the Open Quantum Materials Database"}, "ground_state": {"method": "r²SCAN", "program": "dft", "energy_above_hull_meV_per_atom": 9, "magnetic_order": "antiferromagnetic", "kind_of_order_is_decided_in_this_method": false}, "notes_on_the_results": {"notes": ["At Al2, a coarser mesh of k-points changes the gradient by 11%.", "By Löwdin's projections, Al1's p orbital along the axis of Vzz holds 0.90 electrons, and the two across it 0.89 each on average; Al2's p orbital along the axis of Vzz holds 0.85 electrons, and the two across it 0.83 each on average. These counts move charge from anions to cations, so they compare only between sites with like neighbours, and to about 0.03 electron. In our tests an imbalance of under 0.2 electron followed the gradient poorly.", "At Gd1, Gd2, Gd3, Co1 and Co2, a coarser mesh of k-points may change the gradient by up to a quarter, or by 0.04 × 10²¹ V/m² where it is small.", "The remaining notes are on the crystal's structure and ground state.", "The magnetic order is undecided, since the lowest states are too close to rank with confidence."]}, "run_times": {"this_property": ["r²SCAN single point with electric field gradients, 2 runs (36 atoms, spin-polarised): 2.2 min (54 k-points) and 5.7 min (120 k-points) on 16 vCPUs (AMD EPYC).", "r²SCAN single point (36 atoms, 96 k-points, spin-polarised): 5.0 min on 16 vCPUs (AMD EPYC).", "Together these used 3.4 vCPU-hours."]}}